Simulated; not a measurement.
{"formula": "GaAlTeO6", "space_group": "P4_2nm", "property": "effective masses", "method": {"name": "r²SCAN without spin–orbit coupling or phonons, as the bare bands' conductivity masses, averaged over each edge's carriers at 300 K", "program": "The DFT code and BoltzTraP2 26.3.1", "known_error": "In our tests against HSE06 with spin–orbit coupling, r²SCAN's mean masses were 8% off for the electrons of 12 semiconductors and 13% off for the holes of nine, which were mostly too light."}, "notes": ["A carrier's mass is the harmonic mean over directions.", "The distance to the next band is the least at one k-point, among the states within 0.1 eV of the edge.", "The remaining notes are on the crystal's structure and ground state.", "The gap in r²SCAN is typically 20 to 30% too narrow, by our tests."], "structure": {"cell": {"a": 4.506, "c": 8.854}, "sites": [["Ga", "2a", 0, 0, 0], ["Al", "2a", 0, 0, 0.3303], ["Te", "2a", 0, 0, 0.6654], ["O", "4c", 0.1907, 0.1907, 0.4973], ["O", "4c", 0.1965, 0.1965, 0.1697], ["O", "4c", 0.1988, 0.1988, 0.8283]], "relaxed_in": "r²SCAN", "starting_structure": "a calculated one from the Alexandria database"}, "values": {"electron_mass_mₑ": 0.36, "electron_masses_by_direction_mₑ": {"in the ab plane": 0.37, "along c": 0.33}, "electron_density_of_states_mass_mₑ": 0.35, "effective_density_of_conduction_states_at_300_K_per_cm3": 5.2e+18, "conduction_bottom_at": "Γ", "distance_to_the_next_conduction_band_eV": 1.35, "hole_mass_mₑ": 1.5, "hole_masses_by_direction_mₑ": {"in the ab plane": 1.3, "along c": 1.9}, "hole_density_of_states_mass_mₑ": 1.4, "effective_density_of_valence_states_at_300_K_per_cm3": 4.2e+19, "valence_top_at": "Γ", "distance_to_the_next_valence_band_eV": 0.46}, "ground_state": {"method": "r²SCAN", "program": "dft", "energy_above_hull_meV_per_atom": 3, "magnetic_order": "none"}, "run_times": {"this_property": ["r²SCAN single point with band energies, 2 runs (18 atoms, 75 k-points): 18 s (bands at 40 k-points) and 22 s (bands at 42 k-points) on 4 vCPUs (AMD EPYC).", "r²SCAN single point with band energies, 4 runs (18 atoms, 75 k-points): from 9 s (bands at 76 k-points) to 19 s (bands at 320 k-points) on 16 vCPUs (AMD EPYC), summing to 55 s.", "BoltzTraP2, band interpolation and Boltzmann transport (18 atoms, 3 bands, 204 irreducible k-points): 9 s on 4 vCPUs (AMD EPYC).", "Together these used 18 vCPU-minutes."]}}